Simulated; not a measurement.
{"formula": "Ba2GdTaO6", "space_group": "Fm-3m", "property": "electric field gradients and quadrupole couplings", "method": {"name": "r²SCAN", "program": "dft", "known_error": "In our tests on 74 crystals, none a known magnet or with a U, 83 quadrupole couplings lay typically 10% from the measured ones, but small ones can be far off, and in four salts with nearly degenerate d orbitals Fe's Mössbauer splittings were mostly 1.6 to 3 times too large."}, "notes": ["The gradients are for atoms at rest. Vzz is the tensor's principal value of largest size. A coupling is the size of eQVzz/h, for the isotope's tabulated quadrupole moment Q (Stone, IAEA, INDC(NDS)-0833, 2021).", "Spin–orbit coupling is left out, which can move the gradients at and beside Gd and Ta. In our tests it moved some heavy elements' by next to nothing, and Bi's in Bi₂Se₃ by over half.", "The gradients are those of the magnetic state, whose order, uneven filling of the orbitals or slight distortion can give a site a gradient or an asymmetry that the structure's symmetry forbids. Where it makes a site's atoms differ, the largest is given. An NQR line leaves out the hyperfine field of that order, which would split it.", "The remaining notes are on the crystal's structure and ground state.", "In a wide-gap oxide of Ti, V, Nb, Ta, Mo or W, the gap in r²SCAN is typically 0 to 15% below the measured edge of absorption, by our tests.", "With spin–orbit coupling a gap in r²SCAN is usually too narrow, so it needn't be nearer the real one than the gap without.", "r²SCAN can choose the wrong magnetic order, or give one to a crystal that really has none."], "caution": "The crystal's structure or ground state is in some doubt; see the notes after the results.", "structure": {"cell": {"a": 8.52}, "sites": [["Ba", "8c", 0.25, 0.25, 0.25], ["Gd", "4a", 0, 0, 0], ["Ta", "4b", 0.5, 0.5, 0.5], ["O", "24e", 0.2661, 0, 0]], "relaxed_in": "r²SCAN", "starting_structure": "a calculated one from the Materials Project"}, "values": {"sites": {"Ba": {"Vzz_1e21_V_per_m2": 0.0}, "Gd": {"Vzz_1e21_V_per_m2": 0.0}, "Ta": {"Vzz_1e21_V_per_m2": 0.0}, "O": {"Vzz_1e21_V_per_m2": -1.12, "asymmetry": 0.0, "Vzz_axis": "along ⟨100⟩ (towards a neighbouring Ta)", "isotope": "17O", "quadrupole_coupling_size_MHz": 0.696, "highest_NQR_line_MHz": 0.209}}}, "ground_state": {"method": "r²SCAN", "program": "dft", "energy_above_hull_meV_per_atom": 0, "magnetic_order": "ferromagnetic", "kind_of_order_is_decided_in_this_method": false}, "notes_on_the_results": {"notes": ["Among the atoms of O, Vzz lies along 3 different directions.", "By Löwdin's projections, O's p orbital along the axis of Vzz holds 1.65 electrons, and the two across it 1.66 each on average. These counts move charge from anions to cations, so they compare only between sites with like neighbours, and to about 0.03 electron. In our tests an imbalance of under 0.2 electron followed the gradient poorly.", "The remaining notes are on the crystal's structure and ground state.", "The magnetic order is undecided, since the lowest states are too close to rank with confidence.", "The gap depends on the order: in r²SCAN and on the same k-points, another state, with opposed spins and no net moment, has a gap that is 0.25 eV wider."]}, "run_times": {"this_property": ["r²SCAN single point with electric field gradients (10 atoms, 6×6×6 k-mesh, spin-polarised): 24 s on 4 vCPUs (Intel Xeon).", "r²SCAN single point (10 atoms, 6×6×6 k-mesh, spin-polarised): 31 s on 4 vCPUs (Intel Xeon).", "Together these used 3.7 vCPU-minutes."]}}